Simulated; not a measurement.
{"formula": "Rb2PuI4Cl2", "space_group": "C2/m", "property": "magnetic ground state among collinear orders", "method": {"name": "r²SCAN+U (U = 1 eV on Pu)", "program": "dft", "known_error": "Our tests don't give its error for the magnetic order of a compound of Np or Pu, and it can choose the wrong order, or give one to a crystal that really has none."}, "notes": ["The moments are spins alone, and a site's is that within a sphere whose radius is about 0.4 of its atom's shortest bond.", "The values with spin–orbit coupling rest on a further run, with no atom moved and the spins started along c. All the others leave it out. A small change in an actinide's spin doesn't show that the coupling matters little.", "The moments on plutonium are the spins alone, without the orbital moment, which opposes the spin and is usually as large or larger. The real moments on plutonium, and their order, may be quite different, or they may vanish."], "caution": "Some of these results are doubtful; see the notes after them.", "structure": {"cell": {"a": 13.287, "b": 8.257, "c": 6.798, "beta": 100.33}, "sites": [["Rb", "4i", 0.3389, 0, 0.7081], ["Pu", "2a", 0, 0, 0], ["I", "8j", 0.1025, 0.2561, 0.7897], ["Cl", "4i", 0.1513, 0, 0.2984]], "relaxed_in": "r²SCAN+U (U = 1 eV on Pu)", "starting_structure": "a calculated one from the Alexandria database"}, "values": {"magnetic_order": "antiferromagnetic", "kind_of_order_is_decided_in_this_method": true, "net_moment_μB_per_formula_unit": 0.0, "site_moments_μB": {"Pu": [4.06, -4.06], "I": [0.05, -0.05], "Cl": [0.03, -0.03]}, "with_spin_orbit": {"sizes_of_spin_moments_μB": {"Pu": 3.85}}, "without_it_on_the_same_k_points": {"sizes_of_spin_moments_μB": {"Pu": 4.06}}, "list_of_orders": [{"order": "the ground state's order (spins opposed in none of the Pu–Pu pairs at 6.79 Å and half at 7.82 Å)", "energy_meV_per_magnetic_atom": -6.2}, {"order": "spins opposed in all of the Pu–Pu pairs at 6.79 Å and half at 7.82 Å", "energy_meV_per_magnetic_atom": -5.9}, {"order": "spins opposed in none of the Pu–Pu pairs at 6.79 Å and all at 7.82 Å", "energy_meV_per_magnetic_atom": -0.9}, {"order": "spins opposed in all of the Pu–Pu pairs at 6.79 Å and all at 7.82 Å", "energy_meV_per_magnetic_atom": -0.7}, {"order": "parallel spins", "energy_meV_per_magnetic_atom": 0}]}, "ground_state": {"method": "r²SCAN+U", "program": "dft", "energy_above_hull_meV_per_atom": 69}, "notes_on_the_results": {"notes": ["By their coarse meshes of k-points, the list's energies can be several meV off.", "Spins are parallel out to 6.80 Å, and opposed in half of the Pu–Pu pairs at 7.82 Å and in all at 8.26 Å. The spins form alternating (110) layers, 7.0 Å apart. With its spins parallel, the net moment is 4.00 μB per formula unit, which counts the spin outside the spheres too.", "This is the lowest state found from six collinear starts. The list's distances and energies, per Pu, are from rougher runs with fewer k-points, on the structure relaxed from parallel spins. With the two compared states relaxed and with the full k-points, this state lies 6.5 meV per Pu below parallel spins. The list leaves out further states, from +0.2 up.", "The electrons with a U may settle in several states, and this is the lowest that a search found in this cell. A run that starts from free atoms' orbitals, with high parallel spins, ends instead in another insulating state. That lies 4 meV per atom above the lowest state that a search of the orbitals finds, with both on a starting guess that a learned potential had relaxed and DFT hadn't."]}}